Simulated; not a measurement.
{"formula": "Li4FePtO6", "space_group": "C2", "property": "plasma frequency and Fermi velocity", "method": {"name": "r²SCAN+U (U = 2.5 eV on Fe)", "program": "The DFT code and BoltzTraP2 26.3.1", "known_error": "In our tests on 28 metals, its plasma frequencies missed the measured ones by 13% in the median and were mostly too high, most of all in the magnets Fe and FeSn, at 1.7 and 2.6 times the measured."}, "notes": ["BoltzTraP2 interpolated the bands from 1550 irreducible k-points. The sums over the Fermi surface are at 300 K, without spin–orbit coupling. The plasma frequency is Drude's, unscreened. All electrons are taken to have one mean free path λ, which isn't calculated. Correlations that make electrons heavier are left out.", "These figures depend on the U, and this method can leave a real Mott insulator metallic.", "These are the figures of the magnetic order that is given, and can change much with that order.", "The remaining notes are on the crystal's structure and ground state.", "r²SCAN+U can choose the wrong magnetic order, or give one to a crystal that really has none."], "caution": "The crystal's structure or ground state is in some doubt; see the notes after the results.", "structure": {"cell": {"a": 5.093, "b": 8.829, "c": 5.061, "beta": 109.78}, "sites": [["Li", "2a", 0, 0, 0], ["Li", "2a", 0, 0.322, 0], ["Li", "2a", 0, 0.6632, 0], ["Li", "2b", 0, 0.1615, 0.5], ["Fe", "2b", 0, 0.4931, 0.5], ["Pt", "2b", 0, 0.8274, 0.5], ["O", "4c", 0.2299, 0.6606, 0.7349], ["O", "4c", 0.2453, 0.487, 0.2698], ["O", "4c", 0.2478, 0.8356, 0.2646]], "relaxed_in": "r²SCAN+U (U = 2.5 eV on Fe)", "starting_structure": "a calculated one from the Open Quantum Materials Database"}, "values": {"plasma_frequency_eV": 0.93, "rms_fermi_velocity_1e5_m_per_s": 0.85, "resistivity_times_mean_free_path_1e-16_ohm_m2": 54.7, "lowest_plasma_frequency_eV": 0.76, "highest_plasma_frequency_eV": 1.14, "resistivity_times_mean_free_path_along_best_axis_1e-16_ohm_m2": 41.9, "resistivity_times_mean_free_path_along_worst_axis_1e-16_ohm_m2": 71.3, "spin_polarisation_of_current_percent": 100}, "ground_state": {"method": "r²SCAN+U", "program": "dft", "energy_above_hull_meV_per_atom": 5, "magnetic_order": "ferromagnetic"}, "notes_on_the_results": {"notes": ["The plasma frequency is 1.14 eV at 18° from the normal to the ab plane, 0.84 along b and 0.76 at 18° from a, with a root mean square of 0.93.", "The resistivity times λ is 41.9 × 10⁻¹⁶ Ω m² at 12° from [101], 59.0 along b and 71.3 at 12° from [10−1], with a harmonic mean of 54.7.", "The mean plasma frequency is 0.93 eV for the majority spin and 0.00 eV for the minority spin, which add in squares. In these sums the two spins have 0.41 and 0.00 states per eV and atom. With one relaxation time, the current's spin polarisation is 100%, in favour of the majority spin.", "The remaining notes are on the crystal's structure and ground state.", "The ground state's Fermi level lies about 0.3 eV below a gap of about 1.8 eV, with 1 hole between them for every 12 atoms.", "The crystal comes out as a metal with its U, which suits insulators: a U favours moments, and an order of charges or orbitals that would open a gap can be missed."]}, "run_times": {"this_property": ["r²SCAN+U single point with band energies, 6 runs (12 atoms, 840 k-points, spin-polarised): from 40 s (bands at 320 k-points) to 2.1 min (bands at 595 k-points) on 16 vCPUs, summing to 6.6 min.", "BoltzTraP2, band interpolation and Boltzmann transport, 3 runs (12 atoms, 4 bands): from 5 s (205 irreducible k-points) to 10 s (1,550 irreducible k-points) on 4 vCPUs, summing to 20 s.", "Together these used 1.8 vCPU-hours."]}}